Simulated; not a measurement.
{"formula": "ZrNi4", "space_group": "C2/m", "property": "relaxed structure and formation energy", "method": {"name": "r²SCAN", "program": "dft", "known_error": "On magnetic metals in our tests, it missed measured formation enthalpies by 0.08 eV per atom and volumes by 2% on average. Its competing phases and elements may have used any of our builds. Put on one zero, their energies agreed within 0.13 meV per atom in nine of ten, but about one magnetic run in fifty ended in another state."}, "notes": ["A learned potential took the relaxation's first steps, and DFT finished it. No distortion of lower symmetry was looked for, except any that an order of spins or orbitals brings, so the crystal may be unstable against one.", "The hull is built from a list of measured and predicted phases of these elements, in the same method. Most of those were relaxed by a learned potential and then loosely by DFT, which in a few left the potential's cell as it was.", "In our tests the cohesive energies of 22 transition metals missed by 0.4 eV per atom on average, and a compound carries its elements' errors in proportion.", "The states at the Fermi level are averaged over about 0.1 eV.", "A label such as Zr1 counts that element's sites, in the structure's order.", "The formation energy is relative to ω-Zr (lower in r²SCAN than its usual form) and ferromagnetic fcc Ni.", "Our list of phases has no other structure of this formula, so none was compared."], "caution": "Some of these results are doubtful; see the notes after them.", "structure": {"cell": {"a": 4.681, "b": 8.153, "c": 10.006, "beta": 99.81}, "sites": [["Zr", "2a", 0, 0, 0], ["Zr", "4i", 0.1334, 0, 0.3541], ["Ni", "4g", 0, 0.3332, 0], ["Ni", "4i", 0.4286, 0, 0.8006], ["Ni", "8j", 0.1478, 0.3349, 0.4071], ["Ni", "8j", 0.1771, 0.2493, 0.8001]], "relaxed_in": "r²SCAN", "before_relaxation": {"source": "a guess, made by putting other elements into another crystal's structure, and relaxing or resizing it with learned potentials", "space_group": "C2/m", "cell": {"a": 4.679, "b": 8.146, "c": 10.029, "beta": 99.74}, "sites": [["Zr", "2a", 0, 0, 0], ["Zr", "4i", 0.1341, 0, 0.3558], ["Ni", "4g", 0, 0.3337, 0], ["Ni", "4i", 0.429, 0, 0.8], ["Ni", "8j", 0.147, 0.3344, 0.4069], ["Ni", "8j", 0.1777, 0.2493, 0.8006]]}}, "values": {"formation_energy_eV_per_atom": -0.36, "energy_above_hull_meV_per_atom": 2, "cohesive_energy_eV_per_atom": 5.22, "band_gap_eV": 0.0, "states_at_fermi_level_per_eV_per_atom": 0.9, "unenhanced_sommerfeld_coefficient_mJ_per_K2_per_mol_of_atoms": 2.11, "density_g_per_cm3": 8.63, "volume_Å3_per_atom": 12.54, "magnetic_order": "ferromagnetic", "kind_of_order_is_decided_in_this_method": false, "net_moment_μB_per_formula_unit": 0.63, "dimensions_of_bonding": 3, "is_polar": false, "nearest_neighbours_Å": {"Ni–Ni": 2.34, "Zr–Ni": 2.71}, "neighbours": {"Zr1": "18 Ni (6 at 2.71 to 2.72 and 12 at 3.05 to 3.07 Å) and 2 Zr at 3.49 Å", "Zr2": "14 Ni at 2.73 to 2.82 Å and 2 Zr at 3.36 and 3.49 Å", "Ni1": "9 Ni (6 at 2.39, 2 at 2.71 and 1 at 2.72 Å) and 3 Zr (2 at 2.71 and 1 at 2.72 Å)", "Ni2": "8 Ni (4 at 2.35, 2 at 2.39 and 2 at 2.45 Å) and 4 Zr at 2.77 to 3.06 Å [icosahedron]", "Ni3": "8 Ni at 2.38 to 2.72 Å and 4 Zr (1 at 2.73, 1 at 2.77 and 2 at 2.78 Å)", "Ni4": "8 Ni at 2.34 to 2.45 Å and 4 Zr at 2.79 to 3.07 Å [icosahedron]"}, "lowest_mixture_of_other_formulas": [{"formula": "Zr2Ni7", "space_group": "C2/m", "share_of_atoms": 0.6, "formation_energy_eV_per_atom": -0.402, "structure_is_from": "the Materials Project"}, {"formula": "ZrNi5", "space_group": "F-43m", "share_of_atoms": 0.4, "formation_energy_eV_per_atom": -0.302, "structure_is_from": "the Materials Project"}], "energy_above_that_mixture_meV_per_atom": 2}, "measured": ["Measured on Ni4Zr (phase not stated): density 8.4 g/cm³."], "notes_on_the_results": {"notes": ["The relaxed crystal is itself among the listed phases, one built by analogy with a form of ErNi₄.", "The magnetic order is undecided, since the lowest states are too close to rank with confidence. DFT often gives a metal weak moments that the real one lacks, so this one's may not be real."]}, "run_times": {"relaxation_and_ground_state": ["The learned potential PET-OMat, first guess at the structure, which DFT may not use (15 atoms): 20 s on 4 vCPUs (AMD EPYC).", "r²SCAN single point, 2 runs (15 atoms): 38 s (50 k-points, spin-polarised) and 45 s (192 k-points, light settings) on 4 vCPUs (Intel Xeon).", "r²SCAN single point, 16 runs: from 15 s to 2.1 min (both of those: 15 atoms, 192 k-points, spin-polarised, light settings) on 16 vCPUs, summing to 14 min.", "r²SCAN relaxation, 3 runs: from 59 s (15 atoms, 256 k-points, spin-polarised, 5 steps) to 2.2 min (30 atoms, 300 k-points, spin-polarised, 4 steps) on 16 vCPUs (Intel Xeon), summing to 4.2 min.", "r²SCAN single point with band energies (15 atoms, 600 k-points, bands at 324 k-points, spin-polarised): 3.1 min on 16 vCPUs (Intel Xeon).", "Together these used 5.7 vCPU-hours."]}}